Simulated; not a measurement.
{"formula": "LiAu3ZrTe4", "space_group": "P-43m", "property": "band gap", "method": {"name": "HSE06, without phonons or spin–orbit coupling, but for the values that name the coupling", "program": "dft", "known_error": "In our tests on 150 semiconductors to which it gave 1 to 4 eV, HSE06 missed the measured gap by 0.3 eV on average, and was up to about 1 eV too narrow in ionic ones."}, "notes": ["The change that spin–orbit coupling makes to the gap is from HSE06 made self-consistent with it.", "In our tests on 16 gaps under 4 eV, HSE06 with the coupling was 0.2 eV narrower than measured on average, and it can be 1 eV narrower in an ionic crystal."], "values": {"band_gap_eV": 1.65, "gap_type": "indirect, but nearly direct", "valence_top_at": "R", "conduction_bottom_at": "Γ", "least_direct_gap_eV": 1.66, "least_direct_gap_at": "Γ", "band_gap_with_spin_orbit_eV": 1.55, "gap_type_with_spin_orbit": "indirect", "least_direct_gap_with_spin_orbit_eV": 1.6}, "structure": {"cell": {"a": 6.351}, "sites": [["Li", "1a", 0, 0, 0], ["Au", "3c", 0, 0.5, 0.5], ["Zr", "1b", 0.5, 0.5, 0.5], ["Te", "4e", 0.2474, 0.2474, 0.2474]], "relaxed_in": "r²SCAN+rVV10", "starting_structure": "a calculated one from the Open Quantum Materials Database"}, "ground_state": {"method": "r²SCAN+rVV10", "program": "dft", "energy_above_hull_meV_per_atom": 55, "band_gap_eV": 1.12, "band_gap_with_spin_orbit_eV": 1.08, "magnetic_order": "none"}, "run_times": {"this_property": ["HSE06 single point with band energies, 2 runs (9 atoms): 12 s (3×3×3 k-mesh, bands at 1 k-point) and 35 s (54 k-points, bands at 2 k-points) on 16 vCPUs (Intel Xeon).", "HSE06+SOC single point with band energies (9 atoms, 3×3×3 k-mesh, bands at 1 k-point): 94 s on 32 vCPUs (Intel Xeon).", "Together these used 63 vCPU-minutes."]}}